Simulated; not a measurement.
{"title": "C in place of N, by its depth in GaN(10-10)", "sort": "surface segregation", "process": "epitaxy on GaN from the vapour, or its doping, pretreatment or contamination", "equation": "C (deep) + N (shallow) → C (shallow) + N (deep)", "surface": "GaN(10-10): the unreconstructed m-plane. It is clean.", "series": [{"series": "surface segregation, as the face changes (dopant: C; its sublattice: anion sites; crystal: GaN; cover: none)", "what_changes": "the face", "here": "(10-10)"}, {"series": "surface segregation, as the dopant changes (its sublattice: anion sites; crystal: GaN; face: (10-10); cover: none)", "what_changes": "the dopant", "here": "C"}, {"series": "surface segregation, as the crystal changes (dopant: C; its sublattice: anion sites; face: (10-10); cover: none)", "what_changes": "the crystal", "here": "GaN"}, {"series": "surface segregation, as the strain changes (dopant: C; its sublattice: anion sites; crystal: GaN; face: (10-10); cover: none)", "what_changes": "the strain", "here": "none"}], "method": {"slab": "The slab has 10 atomic layers, and was built at the bulk's r²SCAN+rVV10 lattice constants. Its lowest two layers are held, as is the underside's ending of H. The top's reconstruction and cover were chosen, and weren't tested against others. The dopant was relaxed from the lattice's sites. No other form, such as an interstitial, was searched for. For this record DFT relaxed all but the 48 held atoms of the slab's 176 (Ga₈₀CH₁₆N₇₉), in a periodic cell of 12.71 by 10.35 Å at 90° (1.32 nm²) that is 25 Å high.", "dft": "Plane-wave PAW DFT in our DFT code, with a cutoff of 510 eV (around which the plane waves fade out), a 2×2 mesh of k-points shifted from Γ by 0.5 and 0.5 of a step, Gaussian smearing of 0.02 eV and a dipole correction. Structures were converged on r²SCAN+rVV10's own forces, to 0.03 eV/Å unless a doubt says otherwise, by our optimiser, in which a learned potential only chooses the next point. Each energy is then a single point with a search for lower electronic states, magnetic ones included. The values in HSE06-D3(BJ), rev-vdW-DF2, RPBE and ωB97M-V are such single points on r²SCAN+rVV10's structures, and not those methods' own minima or saddles. RPBE has no dispersion term, so can put a state that dispersion binds, as it does a large adsorbed molecule, far too high.", "search": "Each slab was relaxed by DFT from the built lattice, with no search for rebuilt forms, so a lower form may exist."}, "known_errors": ["This sort of step missed our check against measurements. Against 6 measured segregation enthalpies on Si(001) and Ge(001), r²SCAN+rVV10 was off by 0.29 eV on average (53% of their mean size), and too low in 4. On the same structures the error was 0.30 eV (53%) in HSE06-D3(BJ), 0.26 eV (47%) in rev-vdW-DF2, 0.28 eV (51%) in RPBE. Of 9 differences over 0.3 eV between those cases, r²SCAN+rVV10 had the right sign in 8, and was off by 0.39 eV (72%) on average. The references are all one laboratory's, from growth that may not have reached equilibrium, and no compound was checked.", "On our structures, mostly of non-metals, VASP's single points repeated 133 of r²SCAN+rVV10's barriers to 0.008 eV on average (1% of their mean size), and 159 reaction energies to 0.012 eV (1%). A finer k-mesh moved such values by under 0.01 eV on average (under 1%), and by 0.17 eV at most.", "Segregation energies can depend more on the k-mesh than that average, where the dopant gives a carrier. A dopant can also give its carrier to the surface's own states, and its energy then needn't have levelled off by the deep reference's layer.", "Energies are electronic ones, extrapolated to no smearing, with no zero-point, thermal or entropy terms and no spin–orbit coupling. They hold for this slab and coverage, and the slab's size wasn't varied for this case."], "values": [{"quantity": "segregation energy to the top atomic layer", "definition": "The neutral slab's energy with the C atom there, less that with it in the sixth atomic layer, so it's negative where the shallower site is favoured. There is one C atom to 132 Å² of the face, so neither state is the dilute bulk's.", "eV": {"r²SCAN+rVV10": -0.79, "HSE06-D3(BJ)": -0.96, "rev-vdW-DF2": -0.55, "RPBE": -0.54}, "agreement": "The slab's 3 methods with dispersion agree on the sign, and span 0.41 eV, or 52% of r²SCAN+rVV10's value. RPBE, without dispersion, has the same sign as r²SCAN+rVV10."}, {"quantity": "segregation energy to the second atomic layer", "definition": "As for the value before, at this site.", "eV": {"r²SCAN+rVV10": -0.56, "HSE06-D3(BJ)": -0.48, "rev-vdW-DF2": -0.57, "RPBE": -0.55}, "agreement": "The slab's 3 methods with dispersion agree on the sign, and span 0.09 eV, or 16% of r²SCAN+rVV10's value. RPBE, without dispersion, has the same sign as r²SCAN+rVV10."}, {"quantity": "segregation energy to the third atomic layer", "definition": "As for the value before, at this site.", "eV": {"r²SCAN+rVV10": -0.37, "HSE06-D3(BJ)": -0.45, "rev-vdW-DF2": -0.28, "RPBE": -0.24}, "agreement": "The slab's 3 methods with dispersion agree on the sign, and span 0.17 eV, or 46% of r²SCAN+rVV10's value. RPBE, without dispersion, has the same sign as r²SCAN+rVV10."}, {"quantity": "segregation energy to the fourth atomic layer", "definition": "As for the value before, at this site.", "eV": {"r²SCAN+rVV10": -0.11, "HSE06-D3(BJ)": -0.09, "rev-vdW-DF2": -0.14, "RPBE": -0.17}, "agreement": "The slab's 3 methods with dispersion agree on the sign, and span 0.05 eV, or 45% of r²SCAN+rVV10's value. RPBE, without dispersion, has the same sign as r²SCAN+rVV10."}], "states": {"about": "All of these are r²SCAN+rVV10's, unless a key names another method. An atom's number is its place in the cell, and a bonded neighbour is any atom within about 1.3 times the sum of the covalent radii, which at a saddle can be a mere contact. Atoms' moments are Hirshfeld's. A slab's gap and edges are those of the whole thin slab at its k-points, surface states and underside included, so they aren't the material's own. Those points omit Γ, so they can overstate even the slab's gap, and serve only to compare states. The dipole is the whole cell's, and is positive where its positive end is on top.", "each": [{"state": "C in the top atomic layer", "formula": "Ga₈₀CH₁₆N₇₉", "forms_relaxed_by_dft": 1, "bonded_neighbours_Å": {"C6": "Ga2 1.89, Ga26 1.93, Ga27 1.93"}, "bader_charges_e": {"C6": -1.26}, "moments_muB": {"cell": 1.0, "C6": 0.68}, "gap_eV": {"r²SCAN+rVV10": 1.72, "HSE06-D3(BJ)": 2.51}, "band_edges_from_the_vacuum_eV": {"r²SCAN+rVV10": {"highest_filled": -5.69, "lowest_empty": -3.97}, "HSE06-D3(BJ)": {"highest_filled": -6.07, "lowest_empty": -3.56}}, "dipole_e_Å": 0.18, "positions_Å": "Ga2 4.77 2.62 19.22; C6 4.77 4.50 19.41; Ga26 3.13 5.15 18.61; Ga27 6.40 5.15 18.61"}, {"state": "C in the second atomic layer", "formula": "Ga₈₀CH₁₆N₇₉", "forms_relaxed_by_dft": 1, "bonded_neighbours_Å": {"C22": "Ga2 1.89, Ga1 1.89, Ga18 1.98, Ga34 2.03"}, "bader_charges_e": {"C22": -1.52}, "moments_muB": {"cell": 1.0, "N6": 0.2, "C22": 0.18, "N5": 0.16}, "gap_eV": {"r²SCAN+rVV10": 0.28, "HSE06-D3(BJ)": 0.7}, "band_edges_from_the_vacuum_eV": {"r²SCAN+rVV10": {"highest_filled": -5.9, "lowest_empty": -5.62}, "HSE06-D3(BJ)": {"highest_filled": -6.2, "lowest_empty": -5.5}}, "dipole_e_Å": 0.18, "positions_Å": "Ga1 1.57 2.70 19.21; Ga2 4.79 2.69 19.21; Ga18 3.18 -0.06 18.61; C22 3.18 1.92 18.59; Ga34 3.18 2.56 16.67"}, {"state": "C in the third atomic layer", "formula": "Ga₈₀CH₁₆N₇₉", "forms_relaxed_by_dft": 1, "bonded_neighbours_Å": {"C38": "Ga58 1.95, Ga34 1.95, Ga57 1.95, Ga26 2.11"}, "bader_charges_e": {"C38": -1.49}, "moments_muB": {"cell": 1.0, "C38": 0.36, "N6": 0.16, "N5": 0.15}, "gap_eV": {"r²SCAN+rVV10": 0.8, "HSE06-D3(BJ)": 1.45}, "band_edges_from_the_vacuum_eV": {"r²SCAN+rVV10": {"highest_filled": -5.73, "lowest_empty": -4.93}, "HSE06-D3(BJ)": {"highest_filled": -6.07, "lowest_empty": -4.62}}, "dipole_e_Å": 0.23, "positions_Å": "Ga26 3.17 5.18 18.65; Ga34 3.18 2.55 16.60; C38 3.18 4.50 16.65; Ga57 1.56 5.16 15.78; Ga58 4.79 5.16 15.78"}, {"state": "C in the fourth atomic layer", "formula": "Ga₈₀CH₁₆N₇₉", "forms_relaxed_by_dft": 1, "bonded_neighbours_Å": {"C54": "Ga34 1.93, Ga35 1.93, Ga66 1.96, Ga50 2.05"}, "bader_charges_e": {"C54": -1.5}, "moments_muB": {"cell": 1.0, "C54": 0.32}, "gap_eV": {"r²SCAN+rVV10": 0.32, "HSE06-D3(BJ)": 0.92}, "band_edges_from_the_vacuum_eV": {"r²SCAN+rVV10": {"highest_filled": -5.96, "lowest_empty": -5.64}, "HSE06-D3(BJ)": {"highest_filled": -6.38, "lowest_empty": -5.46}}, "dipole_e_Å": 0.16, "positions_Å": "Ga34 3.15 2.57 16.64; Ga35 6.38 2.57 16.64; Ga50 4.77 -0.07 15.76; C54 4.76 1.98 15.76; Ga66 4.76 2.55 13.88"}, {"state": "C in the sixth atomic layer", "formula": "Ga₈₀CH₁₆N₇₉", "forms_relaxed_by_dft": 1, "bonded_neighbours_Å": {"C86": "Ga98 1.95, Ga65 1.96, Ga66 1.96, Ga82 2.00"}, "bader_charges_e": {"C86": -1.5}, "moments_muB": {"cell": 1.0, "C86": 0.35}, "gap_eV": {"r²SCAN+rVV10": 0.34, "HSE06-D3(BJ)": 0.96}, "band_edges_from_the_vacuum_eV": {"r²SCAN+rVV10": {"highest_filled": -5.97, "lowest_empty": -5.63}, "HSE06-D3(BJ)": {"highest_filled": -6.38, "lowest_empty": -5.41}}, "dipole_e_Å": 0.14, "positions_Å": "Ga65 1.54 2.52 13.88; Ga66 4.81 2.52 13.88; Ga82 3.18 -0.07 13.05; C86 3.17 1.93 12.97; Ga98 3.18 2.60 11.14"}]}, "run_times": ["r²SCAN+rVV10 relaxation in our DFT code, with the learned potential PET-MAD choosing the steps, 5 runs (176 atoms): 364 to 1,069 s each on 32 vCPUs (AMD EPYC, Intel Xeon).", "r²SCAN+rVV10 single point in our DFT code, with a search for lower electronic states, 5 runs (176 atoms): 158 to 396 s each on 32 vCPUs (AMD EPYC, Intel Xeon).", "rev-vdW-DF2 single point in our DFT code, with a search for lower electronic states, 5 runs (176 atoms): 137 to 295 s each on 32 vCPUs (AMD EPYC, Intel Xeon).", "RPBE single point in our DFT code, with a search for lower electronic states, 5 runs (176 atoms): 102 to 300 s each on 32 vCPUs (AMD EPYC, Intel Xeon).", "HSE06-D3(BJ) single point in our DFT code, with a search for lower electronic states, 5 runs (176 atoms): 30 to 45 s each on one H200.", "ωB97M-V single point in our DFT code, with a search for lower electronic states (176 atoms): 125 s on one H200."]}